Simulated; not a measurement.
{"material": "amorphous Ti₄₂Ta₄₀Si₁₁Ba₇ oxide", "nominal_atomic_percent": {"Ba": 2.24, "O": 68.05, "Si": 3.51, "Ta": 12.78, "Ti": 13.42}, "how_its_cells_were_made": "The learned potential PET-MAD-S 1.6 cooled 6 melts of about 100 atoms (starting temperature 3900 to 4500 K) at 85 to 98 K/ps, with its pressure corrected to DFT's, to 45% of their starting temperature, and then to 300 K in a few ps. VASP, in r²SCAN+rVV10 without spin, then relaxed each glass's atoms and volume at 0 K. Springs kept the hot anions from pairing. So fast a quench leaves more disorder than a real glass has, and the composition may really crystallise or unmix.", "cell": "Number 4 of 6. One cell's values scatter about the glass's.", "atoms_in_the_cell": {"Ba": 2, "O": 71, "Si": 3, "Ta": 14, "Ti": 14}, "structure": {"method": "A learned potential's quench, last relaxed in r²SCAN+rVV10 by our DFT code.", "cubic_cell_side_angstrom": 11.029, "positions_angstrom": {"Ba": [[10.45, 3.57, 7.04], [1.63, 7.46, 6.01]], "O": [[7.98, 9.56, 4.33], [3.7, 10.53, 7.53], [10.07, 10.94, 5.5], [7.12, 7.22, 5.07], [3.79, 3.01, 3.26], [0.12, 3.57, 4.52], [8.75, 4.64, 3.46], [1.06, 3.14, 9.58], [9.33, 6.29, 6.52], [10.12, 0.99, 3.33], [1.59, 4.37, 2.67], [2.73, 3.96, 5.55], [10.22, 3.45, 1.46], [4.07, 6.77, 6.5], [3.24, 3.47, 8.52], [7.8, 2.48, 1.27], [9.42, 3.33, 9.85], [2.72, 8.98, 9.44], [8.74, 10.56, 9.05], [10.75, 6.3, 4.05], [8.89, 6.22, 9.58], [1.06, 10.57, 2.3], [5.42, 4.01, 1.15], [2.99, 4.07, 10.94], [6.81, 9.94, 0.61], [8.02, 2.59, 7.87], [0.41, 9.93, 7.67], [8.11, 0.11, 2.48], [2.07, 1.63, 1.03], [4.38, 8.24, 0.91], [1.92, 1.78, 6.9], [3.92, 5.82, 1.99], [7.43, 8.22, 9.58], [7.12, 7.58, 1.38], [5.36, 1.91, 7.58], [8.78, 8.75, 7.14], [9.77, 0.99, 0.03], [10.16, 1.19, 8.02], [4.43, 1.89, 10.55], [5.17, 5.62, 4.33], [8.78, 7.52, 3.26], [1.8, 10.35, 5.5], [6.35, 0.8, 4.45], [7.12, 1.1, 10.07], [7.46, 4.76, 5.43], [5.14, 4.2, 6.67], [7.01, 5.43, 7.8], [5.8, 9.45, 2.79], [1.27, 7.94, 1.36], [10.39, 6.03, 1.56], [2.99, 10.22, 0.68], [2.46, 0.53, 9.34], [1.63, 1.42, 3.98], [4.22, 1.43, 5.43], [7.68, 0.03, 6.25], [1.37, 5.49, 7.73], [5.58, 1.11, 1.67], [6.25, 10.29, 7.93], [0.25, 5.55, 10.24], [8.42, 2.33, 4.78], [2.86, 6.46, 10.34], [3.68, 0.17, 2.83], [5.62, 6.2, 10.42], [6.48, 7.67, 7.26], [0.19, 8.89, 3.93], [7.98, 5.16, 0.6], [5.47, 9.62, 5.62], [9.56, 9.03, 1.52], [4.93, 10.31, 10.07], [6.3, 3.62, 9.76], [6.28, 3.26, 3.52]], "Si": [[3.58, 10.34, 9.18], [2.4, 0.23, 1.79], [7.67, 3.65, 4.26]], "Ta": [[5.68, 6.07, 6.17], [3.67, 2.87, 6.79], [9.68, 4.74, 11.02], [8.2, 6.96, 7.97], [6.95, 10.12, 9.65], [5.67, 0.34, 6.32], [1.8, 4.96, 9.41], [10.79, 4.63, 2.96], [0.5, 10.87, 4.12], [7.72, 9.13, 2.41], [2.72, 8.21, 0.18], [2.6, 2.23, 10.34], [6.17, 2.41, 0.23], [10.62, 7.82, 2.45]], "Ti": [[7.25, 6.71, 10.89], [1.95, 3.18, 4.07], [4.3, 5.35, 0.33], [4.98, 1.49, 3.42], [8.97, 1.52, 9.38], [8.43, 0.48, 4.4], [5.03, 10.08, 1.33], [4.84, 4.53, 2.99], [6.53, 3.5, 8.01], [9.75, 10.48, 7.37], [7.15, 9.01, 6.0], [8.66, 6.25, 4.71], [1.88, 0.03, 7.17], [9.27, 1.5, 1.62]]}}, "density": {"method": "The volume that VASP's r²SCAN+rVV10 gave after the learned potential's quench.", "known_error": "It was 4% from the measured density (root mean square) in 45 oxide glasses and dense films.", "g_per_cm3": 5.82}, "thermal_conductivity": {"method": "Calculated by the harmonic theory of Allen and Feldman, in r²SCAN+rVV10 without spin, by our plane-wave PAW DFT code. That relaxed the cell's atoms again at its volume, to 0.003 eV/Å, and found its force constants by perturbation theory, at 500 eV and Γ. They were interpolated to 4×4×4 wavevectors, with the long-ranged forces of the Born charges. A mode's diffusivity sums its couplings to the others by the heat flux, and we gave that sum's delta function a Gaussian's standard deviation of 1.2 meV, which is four spacings of the lower half of the modes. The modes have Bose–Einstein statistics, and the structure is frozen at every temperature. Anharmonicity, the long free paths of sound waves, any electrons' heat and a film's interfaces are left out.", "known_error": "It usually reads low, and it failed its check on films. For about 55 bulk oxide glasses at room temperature, it gave a median 0.8 of the measured value, and 0.65 to 1.1 for eight in ten. About a quarter of those were measured as diffusivities, which we multiplied by our own heat capacities. For 19 oxide and nitride films the median was 0.8 too, but that range was 0.5 to 1.6, and it predicted the changes between one laboratory's films no better than assuming none. In–Zn and In–Ga–Zn oxides read 0.45 to 0.75, and no oxide of Hf or Zr could be checked. Other temperatures are nearly unchecked, and the cold values can be much lower still, as Si₃N₄'s was at 100 K.", "at_300_k_w_per_m_k": 0.76, "along_x_y_and_z_at_300_k_w_per_m_k": [0.667, 0.809, 0.804], "by_temperature_w_per_m_k": {"100 K": 0.349, "150 K": 0.501, "200 K": 0.615, "250 K": 0.699, "300 K": 0.76, "400 K": 0.839, "500 K": 0.885, "600 K": 0.912}}, "dielectric_response": {"method": "Perturbation theory in r²SCAN+rVV10 by our DFT code, on a shifted 2×2×2 mesh, with the ions' part from the harmonic modes at Γ. One soft mode can dominate that part in a cell.", "known_error": "These weren't themselves checked against measurements. In 356 oxide cells both constants were a median 2% above those of a method in VASP, whose static constant erred by about 25% against measured oxides. That one was 1.6 to 1.8 times too high for five of nine films with much La or Zr, and only 0.4 to 0.6 of the four highest measured constants, those of Nb₂O₅, SrTa₂O₆, LaLuO₃ and a bismuth borate.", "electronic_dielectric_constant": 4.48, "static_dielectric_constant": 20.4, "mean_born_charges_e": {"Ba": 3.01, "O": -2.43, "Si": 3.68, "Ta": 6.3, "Ti": 4.78}}, "run_times": ["r²SCAN+rVV10 relaxation, perturbation theory with a field and Allen–Feldman sums in our DFT code (104 atoms): 688 s on 16 vCPUs (AMD EPYC)."]}